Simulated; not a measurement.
{"formula": "LiIrPbH6", "space_group": "F-43m", "property": "effective masses", "method": {"name": "r²SCAN without spin–orbit coupling or phonons, as the bare bands' conductivity masses, averaged over each edge's carriers at 300 K", "program": "The DFT code and BoltzTraP2 26.3.1", "known_error": "We have no test on the edges of a gap that may lie between d levels, whose masses depend strongly on the functional."}, "notes": ["The distance to the next band is the least at one k-point, among the states within 0.1 eV of the edge.", "Spin–orbit coupling on its heavy atoms can change the masses markedly.", "The remaining notes are on the crystal's structure and ground state.", "The gap in r²SCAN is typically 20 to 30% too narrow, by our tests."], "structure": {"cell": {"a": 7.306}, "sites": [["Li", "4a", 0, 0, 0], ["Ir", "4c", 0.25, 0.25, 0.25], ["Pb", "4b", 0.5, 0.5, 0.5], ["H", "24g", 0.0212, 0.25, 0.25]], "relaxed_in": "r²SCAN", "starting_structure": "a calculated one, made by putting other elements into a structure from the Materials Project or the Crystallography Open Database and relaxing it with the learned potential PET-OMat"}, "values": {"electron_mass_mₑ": 0.49, "electron_density_of_states_mass_mₑ": 1.0, "effective_density_of_conduction_states_at_300_K_per_cm3": 2.6e+19, "conduction_bottom_at": "X", "distance_to_the_next_conduction_band_eV": 3.24, "hole_mass_mₑ": 1.7, "hole_density_of_states_mass_mₑ": 6.4, "effective_density_of_valence_states_at_300_K_per_cm3": 4e+20, "valence_top_at": "X", "distance_to_the_next_valence_band_eV": 1.48}, "ground_state": {"method": "r²SCAN", "program": "dft", "energy_above_hull_meV_per_atom": 11, "magnetic_order": "none"}, "run_times": {"this_property": ["r²SCAN single point with band energies, 4 runs (9 atoms, 5×5×5 k-mesh): from 4 s (bands at 29 k-points) to 7 s (bands at 90 k-points) on 4 vCPUs, summing to 21 s.", "r²SCAN single point with band energies, 2 runs (9 atoms, 5×5×5 k-mesh, bands at 320 k-points): 9 to 18 s each on 16 vCPUs (Intel Xeon).", "BoltzTraP2, band interpolation and Boltzmann transport (9 atoms, 2 bands, 281 irreducible k-points): 12 s on 4 vCPUs (AMD EPYC).", "Together these used 9.4 vCPU-minutes."]}}